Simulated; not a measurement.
{"material": "amorphous SiO₂/largely crystalline HfO₂ with an oxide layer of 50% Mg and 50% Sc", "family": "dipole layers between amorphous silica and largely crystalline hafnia", "design": {"dopant": "Sc", "codopant": "Mg", "share": 50}, "added_cations_1e14_per_cm2": {"Mg": 3.63, "Sc": 3.63}, "method": "Learned potentials made this structure. NEP89 quenched the two films, and PET-MAD relaxed them, and then, with every mass set to 25 u, melted the middle of the stack at 5000 K, held it at 3200 K for 4.5 ps, cooled it to 1400 K in 9 ps and then to 100 K, and relaxed it. r²SCAN at 500 eV (PAW, Γ point, dipole correction) then relaxed it for up to 12 steps, towards 0.12 eV/Å. Atoms tagged 0 stayed where the potentials put them, and those tagged 2 moved as one body. The undoped stacks' and crystalline oxides' values were calculated beforehand in the DFT code, with the same PAW files. A threshold shift is the vacuum step of a blank, which is the same stack with a layer of HfO₂, less this stack's.", "check_against_measurements": "This method missed its check: for six elements, differences between mean shifts were 0.32 V off, where 0.25 was allowed and predicting no change gives 0.44. That supports a large change's direction, and not its size. The other quantities are unchecked. Measured with Sc alone, in other stacks: −0.05 V for a whole film of its oxide, with fixed charge taken out (Adachi et al., ECS Transactions 11(4), 157, 2007).", "limits": "There is no silicon channel, gate metal or fixed charge, and the layer was put at the interface by hand. The potentials have no explicit long-range electrostatics. PET-MAD's energies favour large dipoles more than r²SCAN's do, so it probably exaggerates differences between layers. The slab's free faces can set its gap. The melt's height is fixed by an assumed volume for each oxide, which the added thickness mostly repeats.", "note": "This is one small glass. Its step scatters from glass to glass by 0.6 to 1.2 V, depending on the layer, so only the mean of many is a prediction. A state's shares are as the DFT code divides it among the atoms, and another division would give other shares.", "zero_of_the_shifts": "The blank only adds HfO₂ to HfO₂, which should shift nothing, yet its vacuum step lies 0.26 ± 0.05 V from that of the stack with no layer, for an unknown cause. So the zero of these shifts is unsure by about that much, and those from the blank were mostly more negative than the measured ones.", "threshold_shift_of_all_cells_V": {"mean": -0.277, "standard_error": 0.072, "cells": 128, "mean_from_the_stack_with_no_layer": -0.012}, "r2SCAN": {"vacuum_step_hafnia_less_silica_eV": -0.807, "slab_gap_eV": 4.405, "highest_filled_state_shares": {"Si": 0.0, "O": 0.95, "Hf": 0.04, "Mg": 0.0, "Sc": 0.0}, "lowest_empty_state_shares": {"Si": 0.0, "O": 0.4, "Hf": 0.59, "Mg": 0.0, "Sc": 0.01}, "threshold_shift_V": -1.214, "largest_force_left_eV_per_angstrom": 0.083, "dopants": {"Mg": {"effective_coordination_number": 3.98, "oxygen_bond_angstrom": 1.999, "share_of_its_oxygens_on_Si": 0.5, "share_of_its_oxygens_on_Hf": 0.56}, "Sc": {"effective_coordination_number": 4.15, "oxygen_bond_angstrom": 2.012, "share_of_its_oxygens_on_Si": 0.33, "share_of_its_oxygens_on_Hf": 0.6}}, "Si_O_Si_bridges": 42, "oxygens_on_one_Si": 13, "O_O_bonds": 0}, "structure_from_the_learned_potentials": {"cell_angstrom": [10.5, 10.5, 28.0], "elements": "Si O O Si O O Si O O O O O O O O O O O Si Si O Si O O O O Si Si O O Si O O Si Si O Si O Si Si O O O O Si Si O O O O O O O Si Si O O O Si Si Si O O Si O O O Si O O O Si O Hf Hf O Hf O O O Hf O O Hf O O O O O O Hf Hf Hf O O O O Hf O Hf Hf O O Hf Hf O O Hf O Hf Hf O Hf O Hf O Hf O O O O O Hf O O Hf O O O Hf O O O O O O O O O O O Hf O Hf Mg O O O Sc Mg Mg Mg O O Sc O O Sc O O O Sc", "tags": "110110010111001001101111011001000100010100000111100100100011011010001010111222122112212221121211222211121221122221121111221122121121211221221112111111111111111111", "positions_angstrom": [[2.366, 0.31, 13.884], [3.883, 6.597, 9.676], [6.627, 9.704, 5.279], [1.02, 0.591, 11.156], [10.134, 0.694, 11.935], [6.718, 4.893, 7.473], [4.509, 2.993, 8.186], [5.928, 2.824, 8.9], [7.6, 8.615, 7.57], [5.186, 0.019, 12.256], [5.597, 5.639, 11.615], [6.681, 9.724, 10.07], [5.556, 5.339, 5.135], [1.045, 4.351, 5.796], [4.124, 9.984, 9.834], [8.348, 3.036, 8.136], [1.243, 9.675, 5.41], [7.262, 4.495, 10.182], [0.701, 6.079, 11.064], [0.204, 8.68, 6.186], [5.858, 9.786, 16.407], [5.284, 9.617, 10.932], [5.087, 3.072, 11.524], [0.498, 7.149, 9.833], [4.457, 6.346, 7.255], [1.644, 1.961, 10.431], [5.267, 6.802, 10.54], [7.862, 9.688, 6.355], [9.864, 2.401, 6.099], [9.925, 5.519, 11.858], [4.021, 10.445, 8.295], [7.293, 3.114, 5.688], [2.915, 6.08, 5.162], [0.848, 3.28, 9.769], [3.371, 5.82, 8.318], [4.822, 3.277, 6.606], [7.117, 3.914, 8.716], [0.886, 9.8, 10.147], [1.555, 5.878, 6.052], [6.26, 4.126, 11.485], [3.652, 4.265, 8.735], [3.831, 10.454, 5.175], [1.917, 5.953, 7.633], [3.85, 1.557, 8.385], [6.113, 4.17, 6.134], [0.364, 2.485, 14.983], [6.567, 7.204, 9.58], [9.88, 3.111, 10.35], [0.059, 5.555, 16.737], [1.891, 1.73, 6.028], [5.171, 9.845, 7.314], [7.889, 2.691, 16.341], [8.015, 0.734, 6.844], [0.844, 2.901, 6.532], [0.894, 7.821, 13.51], [9.223, 9.119, 5.678], [2.683, 10.059, 7.46], [0.941, 3.118, 8.146], [0.066, 8.636, 9.372], [7.434, 8.539, 9.202], [2.395, 0.167, 5.973], [1.423, 4.748, 10.35], [1.48, 7.016, 12.205], [8.362, 2.306, 6.665], [10.479, 2.59, 16.604], [4.749, 7.971, 5.256], [0.517, 7.113, 5.794], [4.431, 6.442, 5.641], [8.963, 8.703, 9.824], [0.293, 8.938, 7.793], [2.299, 0.339, 12.176], [5.069, 9.499, 5.714], [3.328, 6.843, 16.478], [4.053, 2.191, 18.705], [6.714, 1.18, 16.767], [3.66, 9.186, 21.045], [4.778, 7.438, 21.334], [6.143, 0.435, 22.806], [4.489, 4.068, 19.218], [3.659, 5.691, 21.046], [4.776, 0.436, 21.331], [1.269, 3.781, 14.655], [6.294, 1.185, 14.731], [7.441, 9.18, 22.435], [3.66, 2.189, 21.044], [7.431, 8.029, 18.46], [8.911, 5.684, 21.046], [6.187, 2.181, 20.848], [8.586, 0.43, 22.857], [9.761, 8.016, 13.361], [8.175, 7.824, 14.74], [2.193, 9.185, 22.439], [0.611, 5.794, 18.702], [3.336, 3.938, 22.858], [3.53, 9.893, 14.801], [2.228, 6.973, 18.984], [8.585, 3.929, 22.856], [4.775, 3.939, 21.332], [8.59, 7.432, 22.863], [7.438, 2.18, 22.432], [5.658, 9.761, 14.316], [4.965, 2.184, 16.952], [2.271, 1.62, 18.286], [2.19, 2.187, 22.434], [1.953, 5.292, 15.742], [0.894, 3.937, 22.808], [8.912, 9.18, 21.045], [9.204, 9.126, 18.152], [3.442, 1.66, 13.823], [10.03, 7.432, 21.337], [10.026, 3.932, 21.332], [0.941, 9.175, 20.855], [7.441, 5.681, 22.435], [9.506, 2.77, 14.1], [5.695, 9.212, 18.412], [3.342, 7.439, 22.865], [0.424, 2.085, 18.537], [4.993, 7.388, 19.241], [8.272, 4.998, 18.216], [4.942, 0.482, 19.216], [6.189, 9.178, 20.851], [6.148, 7.432, 22.808], [2.474, 8.665, 16.224], [9.992, 7.45, 19.177], [6.144, 3.935, 22.806], [2.19, 5.687, 22.438], [10.085, 0.376, 19.108], [0.937, 2.18, 20.85], [7.988, 5.876, 15.331], [8.837, 4.493, 16.499], [6.188, 5.682, 20.85], [3.773, 4.659, 15.237], [0.938, 5.681, 20.852], [10.437, 3.902, 19.222], [1.137, 1.088, 14.717], [3.336, 0.438, 22.856], [8.91, 2.18, 21.042], [3.618, 9.187, 17.774], [0.899, 7.432, 22.813], [0.895, 0.437, 22.807], [8.897, 8.782, 16.235], [3.822, 5.906, 18.307], [7.55, 0.041, 18.182], [10.026, 0.431, 21.333], [9.061, 9.69, 12.39], [6.087, 3.985, 14.71], [0.924, 9.051, 17.394], [7.455, 3.652, 12.497], [5.576, 5.764, 15.366], [3.944, 1.629, 11.919], [2.058, 8.933, 19.109], [7.493, 2.729, 14.254], [2.244, 4.703, 17.72], [6.069, 7.715, 14.688], [4.535, 2.852, 14.981], [1.433, 9.298, 13.908], [1.374, 7.044, 14.859], [6.904, 6.181, 18.886], [5.661, 5.736, 17.345], [5.032, 8.115, 11.462], [7.553, 9.453, 13.574], [9.391, 3.673, 12.116]]}, "structure_after_r2SCAN": {"cell_angstrom": [10.5, 10.5, 28.0], "elements": "Si O O Si O O Si O O O O O O O O O O O Si Si O Si O O O O Si Si O O Si O O Si Si O Si O Si Si O O O O Si Si O O O O O O O Si Si O O O Si Si Si O O Si O O O Si O O O Si O Hf Hf O Hf O O O Hf O O Hf O O O O O O Hf Hf Hf O O O O Hf O Hf Hf O O Hf Hf O O Hf O Hf Hf O Hf O Hf O Hf O O O O O Hf O O Hf O O O Hf O O O O O O O O O O O Hf O Hf Mg O O O Sc Mg Mg Mg O O Sc O O Sc O O O Sc", "tags": "110110010111001001101111011001000100010100000111100100100011011010001010111222122112212221121211222211121221122221121111221122121121211221221112111111111111111111", "positions_angstrom": [[2.253, 0.489, 13.784], [3.87, 6.62, 9.671], [6.627, 9.704, 5.279], [0.928, 0.691, 11.088], [10.015, 0.866, 11.795], [6.718, 4.893, 7.473], [4.509, 2.993, 8.186], [5.938, 2.808, 8.881], [7.6, 8.615, 7.57], [5.038, 0.18, 12.146], [5.589, 5.733, 11.643], [6.626, 9.797, 10.056], [5.556, 5.339, 5.135], [1.045, 4.351, 5.796], [4.053, 9.936, 9.801], [8.348, 3.036, 8.136], [1.243, 9.675, 5.41], [7.175, 4.596, 10.135], [0.648, 6.155, 11.035], [0.204, 8.68, 6.186], [5.681, 10.028, 16.252], [5.217, 9.685, 10.913], [4.947, 3.206, 11.418], [0.38, 7.187, 9.784], [4.457, 6.346, 7.255], [1.63, 2.071, 10.435], [5.234, 6.872, 10.552], [7.862, 9.688, 6.355], [9.864, 2.401, 6.099], [9.908, 5.561, 11.849], [4.021, 10.445, 8.295], [7.293, 3.114, 5.688], [2.915, 6.08, 5.162], [0.841, 3.381, 9.747], [3.371, 5.82, 8.318], [4.822, 3.277, 6.606], [7.117, 3.914, 8.716], [0.814, 9.885, 10.099], [1.555, 5.878, 6.052], [6.176, 4.196, 11.437], [3.652, 4.265, 8.735], [3.831, 10.454, 5.175], [1.917, 5.953, 7.633], [3.85, 1.557, 8.385], [6.113, 4.17, 6.134], [0.237, 2.631, 14.869], [6.528, 7.277, 9.588], [9.854, 3.239, 10.259], [-0.12, 5.736, 16.546], [1.891, 1.73, 6.028], [5.171, 9.845, 7.314], [7.687, 2.929, 16.181], [8.015, 0.734, 6.844], [0.844, 2.901, 6.532], [0.73, 8.0, 13.359], [9.223, 9.119, 5.678], [2.683, 10.059, 7.46], [0.941, 3.118, 8.146], [0.01, 8.693, 9.362], [7.387, 8.603, 9.199], [2.395, 0.167, 5.973], [1.419, 4.848, 10.317], [1.412, 7.176, 12.106], [8.362, 2.306, 6.665], [10.294, 2.809, 16.451], [4.749, 7.971, 5.256], [0.517, 7.113, 5.794], [4.431, 6.442, 5.641], [8.908, 8.827, 9.834], [0.293, 8.938, 7.793], [2.178, 0.371, 12.098], [5.069, 9.499, 5.714], [3.063, 7.088, 16.256], [3.842, 2.497, 18.462], [6.482, 1.444, 16.618], [3.443, 9.484, 20.817], [4.561, 7.736, 21.106], [5.926, 0.733, 22.578], [4.308, 4.362, 19.0], [3.442, 5.99, 20.818], [4.558, 0.735, 21.103], [1.16, 3.902, 14.5], [6.148, 1.383, 14.582], [7.224, 9.478, 22.207], [3.443, 2.487, 20.816], [7.216, 8.302, 18.249], [8.694, 5.982, 20.818], [5.97, 2.479, 20.62], [8.368, 0.729, 22.628], [9.631, 8.247, 13.082], [8.041, 8.025, 14.496], [1.976, 9.483, 22.21], [0.406, 6.082, 18.488], [3.119, 4.237, 22.63], [3.428, 10.119, 14.665], [2.02, 7.254, 18.754], [8.368, 4.227, 22.627], [4.558, 4.238, 21.104], [8.373, 7.731, 22.634], [7.221, 2.478, 22.204], [5.527, 9.962, 14.185], [4.737, 2.499, 16.708], [2.065, 1.878, 18.109], [1.973, 2.485, 22.206], [1.777, 5.483, 15.544], [0.677, 4.235, 22.58], [8.695, 9.478, 20.817], [8.993, 9.391, 17.921], [3.25, 1.871, 13.634], [9.812, 7.73, 21.109], [9.808, 4.23, 21.104], [0.724, 9.474, 20.626], [7.223, 5.98, 22.207], [9.385, 2.865, 13.981], [5.474, 9.478, 18.218], [3.125, 7.737, 22.636], [0.229, 2.36, 18.386], [4.782, 7.658, 19.018], [8.041, 5.263, 18.001], [4.761, 0.801, 18.962], [5.972, 9.477, 20.622], [5.931, 7.731, 22.58], [2.22, 8.9, 16.025], [9.771, 7.717, 18.955], [5.927, 4.234, 22.578], [1.973, 5.986, 22.21], [9.886, 0.65, 18.908], [0.72, 2.479, 20.622], [7.837, 6.073, 15.097], [8.656, 4.72, 16.326], [5.971, 5.98, 20.622], [3.625, 4.95, 14.966], [0.721, 5.979, 20.624], [10.213, 4.196, 19.006], [1.014, 1.226, 14.638], [3.119, 0.736, 22.628], [8.693, 2.478, 20.814], [3.389, 9.447, 17.561], [0.682, 7.73, 22.585], [0.677, 0.735, 22.579], [8.673, 9.002, 16.003], [3.622, 6.186, 18.069], [7.38, 0.309, 17.984], [9.809, 0.729, 21.104], [8.85, 9.858, 12.079], [5.947, 4.191, 14.434], [0.669, 9.3, 17.193], [7.384, 3.618, 12.355], [5.46, 5.982, 15.106], [3.763, 1.768, 11.748], [1.826, 9.22, 18.882], [7.361, 2.875, 14.149], [2.08, 4.929, 17.516], [5.95, 7.939, 14.533], [4.357, 3.127, 14.728], [1.343, 9.415, 13.889], [1.027, 7.168, 14.708], [6.679, 6.456, 18.657], [5.443, 6.023, 17.096], [4.997, 8.19, 11.471], [7.392, 9.637, 13.332], [9.328, 3.703, 12.044]]}, "run_times": ["melt and quench of 2 cells with the learned potential PET-MAD, 64 runs (162 atoms): 2,001 to 4,975 s each on 4 vCPUs (AMD EPYC, Intel Xeon).", "r²SCAN relaxation, 128 runs (162 atoms): 108 to 693 s each on 16 vCPUs (AMD EPYC, Intel Xeon).", "HSE06 single point, 4 runs (162 atoms): 415 to 692 s each on 16 vCPUs (AMD EPYC)."]}